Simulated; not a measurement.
{"material": "YH₂ on F-terminated diamond(111)", "family": "contacts to diamond", "design": {"semiconductor": "diamond", "face": "(111)", "contact": "YH2", "termination": "F"}, "name": "YH₂ on F-terminated diamond(111)", "semiconductor": "diamond", "semiconductor_face": "(111)", "contact": "YH2", "contact_structure": "relaxed from COD 9009050", "contact_space_group": "Fm-3m", "spin": "none, so any magnetic order is left out", "terminating_element": "F", "segregated_element": null, "method": "Periodic cells of alternating semiconductor and contact, each with two interfaces and its own orientation of the contact, which takes the strain. The learned potential PET-MAD chose each cell's endings and arrangement. Our DFT code then relaxed all but the semiconductor's middle in r²SCAN (PAW, 480 eV). A barrier joins r²SCAN's Fermi level to the bulk's HSE06 band edges through the electrostatic potential in that middle, with spin–orbit coupling in the valence edge. It and the interface energy are means of the cell's two interfaces. The interface energy is against the bulk semiconductor and the strained contact, whose strain energy is the learned potential's, at the chemical potentials given, which are in the middle of any range that is left free, and against the pure element for any added atoms. That with no reservoir has each cell at the potentials that favour it least, of those that the two crystals allow. A relaxation has settled once its forces are under 0.12 eV/Å and the next step promises under 0.03 eV, or once they are under 0.35 eV/Å and two steps have gained under 0.03 eV.", "check_against_measurements": {"summary": "This method failed its comparison with measurements on such contacts. Against published hole barriers of 38 contacts on bare or terminated diamond, it was 0.62 eV off (root mean square), and 0.31 eV too high on average. The difference between two contacts or terminations was 0.66 eV off, which ties with the 0.67 eV of predicting none. Compounds and interface energies are unchecked. That comparison came before terminated faces were made to keep their order, and a rerun of most of those cases was no better. The calculated gap is 5.30 eV, against a measured 5.47 (as quoted by Baumann and Nemanich, Journal of Applied Physics 83, 2072, 1998). So these values are this method's, and aren't known to be a real contact's.", "properties": {}}, "notes": ["the interface energy includes the added atoms' binding, against their own gas or crystal, so it can be negative", "every interface is clean and at 0 K; the search lets the outer 3 to 4 Å of each crystal mix, which for a reactive metal can take up most or all of the contact, as that may be only 11 Å thick", "the search is short and can miss the lowest arrangement, and the barriers have no image lowering or band bending", "the k-mesh is shifted to leave out the zone's centre, so states at a band's very edge aren't sampled; a negative barrier means that the Fermi level lies in the band, and its size is rough", "VASP supplied the band edges' small steps from the k-mesh to the true extrema, and the spin–orbit shift", "each face has one terminating atom for each of its outer atoms, and the search favoured arrangements that keep that layer on it under the contact"], "caution": "Some of these results are doubtful; see the notes after them.", "electron_barrier_eV": 0.23, "hole_barrier_eV": 5.07, "hse06_band_gap_eV": 5.3, "interface_energy_J_per_m2": -4.87, "interface_energy_with_no_reservoir_J_per_m2": -4.87, "values_are": "means over the cells", "cells_without_a_result": 0, "barrier_standard_error_eV": 0.13, "barrier_standard_error_is": "from the 0.23 eV by which such a contact's cells usually scatter", "chemical_potentials_against_the_elements_eV": {"C": 0.0, "Y": -1.22, "H": -0.61}, "cells": [{"contact_face": "(111)", "contact_strains_percent": [2.7, 2.7], "area_angstrom2": 49.4, "formula": "C180H40F18Y20", "electron_barrier_eV": 0.24, "hole_barrier_eV": 5.06, "interface_energy_J_per_m2": -4.9, "rough_electron_barriers_at_the_semiconductors_upper_and_lower_faces_from_the_field_in_its_middle_eV": [0.15, 0.33], "k_mesh": [4, 4, 1], "largest_force_eV_per_angstrom": 0.282, "relaxation_settled": true, "thickest_mixed_layer_angstrom": 0.0, "contact_atoms": 60, "contact_atoms_over_3.6_angstrom_from_the_semiconductors": 60, "structure_from_the_learned_potential": {"lattice_angstrom": [[7.553, 0.0, 0.0], [-3.777, 6.541, 0.0], [-2.104, -1.721, 38.606]], "species": ["H", "H", "H", "H", "H", "H", "H", "H", "Y", "Y", "Y", "Y", "H", "H", "H", "H", "F", "F", "F", "F", "F", "F", "F", "F", "F", "C", "C", "C", "C", "C", "C", "C", "C", "C", "C", "C", "C", "C", "C", "C", "C", "C", "C", "C", "C", "C", "C", "C", "C", "C", "C", "C", "C", "C", "C", "C", "C", "C", "C", "C", "C", "C", "C", "C", "C", "C", "C", "C", "C", "C", "C", "C", "C", "C", "C", "C", "C", "C", "C", "C", "C", "C", "C", "C", "C", "C", "C", "C", "C", "C", "C", "C", "C", "C", "C", "C", "C", "C", "C", "C", "C", "C", "C", "C", "C", "C", "C", "C", "C", "C", "C", "C", "C", "C", "C", "C", "C", "C", "C", "C", "C", "C", "C", "C", "C", "C", "C", "C", "C", "C", "C", "C", "C", "C", "C", "C", "C", "C", "C", "C", "C", "C", "C", "C", "C", "C", "C", "C", "C", "C", "C", "C", "C", "C", "C", "C", "C", "C", "C", "C", "C", "C", "C", "C", "C", "C", "C", "C", "C", "C", "C", "C", "C", "C", "C", "C", "C", "C", "C", "C", "C", "C", "C", "C", "C", "C", "C", "C", "C", "C", "C", "C", "C", "C", "C", "C", "C", "C", "C", "C", "C", "C", "C", "C", "C", "F", "F", "F", "F", "F", "F", "F", "F", "F", "H", "H", "H", "H", "Y", "Y", "Y", "Y", "H", "H", "H", "H", "H", "H", "H", "H", "Y", "Y", "Y", "Y", "H", "H", "H", "H", "H", "H", "H", "H", "Y", "Y", "Y", "Y", "H", "H", "H", "H", "H", "H", "H", "H", "Y", "Y", "Y", "Y"], "cartesian_positions_angstrom": [[2.307, 0.142, -16.619], [0.417, 3.416, -16.554], [4.193, 3.415, -16.557], [6.08, 0.143, -16.552], [2.307, 2.33, -15.074], [4.192, 5.595, -15.073], [6.084, 2.327, -15.066], [0.424, 5.592, -15.072], [2.309, 0.144, -14.449], [0.42, 3.404, -14.343], [4.203, 3.41, -14.349], [6.093, 0.15, -14.34], [2.306, 4.509, -14.12], [4.2, 1.23, -14.061], [-1.462, 4.507, -14.058], [0.42, 1.235, -14.043], [-1.261, 6.55, -11.924], [6.289, 2.188, -11.917], [0.02, 4.361, -11.913], [5.033, 0.006, -11.916], [3.778, 6.536, -11.914], [1.275, 2.198, -11.912], [5.027, 4.374, -11.906], [3.764, 2.193, -11.911], [2.52, 4.368, -11.882], [1.257, 2.187, -10.507], [-1.258, 2.184, -10.506], [0.005, 4.362, -10.498], [-1.263, 6.545, -10.507], [-3.778, 6.539, -10.503], [5.038, 0.0, -10.5], [3.776, 2.192, -10.504], [2.517, 4.365, -10.485], [5.031, 4.365, -10.494], [6.296, 0.73, -10.029], [3.776, 0.733, -10.036], [1.255, 0.73, -10.03], [-0.0, 2.909, -10.025], [1.259, 5.091, -10.015], [-1.259, 5.091, -10.028], [3.776, 5.09, -10.01], [5.036, 2.912, -10.022], [2.518, 2.912, -10.017], [6.294, 0.73, -8.476], [0.003, 2.908, -8.475], [1.259, 0.726, -8.478], [3.776, 0.728, -8.48], [3.782, 5.094, -8.467], [1.259, 5.091, -8.47], [2.52, 2.907, -8.472], [-1.259, 5.094, -8.476], [5.039, 2.904, -8.474], [0.0, 1.453, -7.961], [2.519, 5.818, -7.953], [1.262, 3.636, -7.958], [0.002, 5.818, -7.963], [-2.516, 5.819, -7.957], [5.034, 1.453, -7.964], [3.781, 3.636, -7.961], [-1.257, 3.636, -7.959], [2.518, 1.454, -7.961], [-0.0, 1.456, -6.419], [2.517, 5.817, -6.408], [1.257, 3.635, -6.416], [-2.518, 5.815, -6.417], [-0.0, 5.815, -6.42], [3.778, 3.634, -6.416], [5.035, 1.453, -6.42], [-1.256, 3.634, -6.41], [2.518, 1.456, -6.415], [-3.775, 6.547, -5.905], [0.003, 4.365, -5.903], [-1.259, 2.179, -5.907], [2.517, 4.359, -5.904], [1.258, 2.182, -5.907], [-2.517, 4.362, -5.906], [1.255, 6.545, -5.906], [3.778, 2.182, -5.907], [-1.258, 6.544, -5.908], [0.001, 0.002, -4.363], [2.518, 0.005, -4.364], [1.257, 2.186, -4.362], [6.293, 2.182, -4.363], [3.778, 2.181, -4.366], [-0.001, 4.36, -4.363], [5.034, 4.359, -4.365], [2.518, 4.363, -4.363], [1.254, 6.543, -4.365], [5.035, 2.907, -3.857], [3.777, 5.088, -3.854], [6.292, 0.725, -3.852], [-0.002, 2.91, -3.853], [-1.259, 5.087, -3.85], [1.257, 0.731, -3.851], [2.52, 2.909, -3.854], [1.258, 5.088, -3.852], [3.776, 0.731, -3.85], [5.036, 2.907, -2.313], [3.777, 5.088, -2.313], [6.294, 0.727, -2.313], [0.0, 2.907, -2.313], [-1.259, 5.088, -2.313], [1.259, 0.727, -2.313], [2.518, 2.907, -2.313], [1.259, 5.088, -2.313], [3.777, 0.727, -2.313], [-1.259, 3.634, -1.799], [-2.518, 5.814, -1.799], [0.0, 1.454, -1.799], [1.259, 3.634, -1.799], [0.0, 5.814, -1.799], [2.518, 1.454, -1.799], [3.777, 3.634, -1.799], [2.518, 5.814, -1.799], [5.036, 1.454, -1.799], [-1.259, 3.634, -0.257], [-2.518, 5.814, -0.257], [0.0, 1.454, -0.257], [1.259, 3.634, -0.257], [0.0, 5.814, -0.257], [2.518, 1.454, -0.257], [3.777, 3.634, -0.257], [2.518, 5.814, -0.257], [5.036, 1.454, -0.257], [0.0, 4.361, 0.257], [-1.259, 6.541, 0.257], [1.259, 2.18, 0.257], [2.518, 4.361, 0.257], [1.259, 6.541, 0.257], [3.777, 2.18, 0.257], [5.036, 4.361, 0.257], [0.0, 0.0, 0.257], [-1.259, 2.18, 0.257], [0.0, 4.361, 1.799], [-1.259, 6.541, 1.799], [1.259, 2.18, 1.799], [2.518, 4.361, 1.799], [1.259, 6.541, 1.799], [3.777, 2.18, 1.799], [5.036, 4.361, 1.799], [0.0, 0.0, 1.799], [-1.259, 2.18, 1.799], [1.259, 5.088, 2.313], [3.777, 0.727, 2.313], [2.518, 2.907, 2.313], [3.777, 5.088, 2.313], [6.294, 0.727, 2.313], [5.036, 2.907, 2.313], [-1.259, 5.088, 2.313], [1.259, 0.727, 2.313], [0.0, 2.907, 2.313], [1.259, 5.09, 3.852], [3.774, 0.731, 3.855], [2.515, 2.908, 3.853], [3.774, 5.093, 3.856], [6.292, 0.729, 3.855], [5.033, 2.909, 3.857], [-1.262, 5.09, 3.854], [1.257, 0.728, 3.853], [-0.001, 2.91, 3.851], [-1.26, 3.637, 4.361], [5.033, 1.454, 4.361], [-0.002, 1.455, 4.36], [2.514, 5.818, 4.364], [-2.518, 5.818, 4.367], [3.771, 3.636, 4.362], [1.257, 3.637, 4.359], [-0.002, 5.816, 4.359], [2.514, 1.452, 4.359], [-1.258, 3.636, 5.898], [1.255, 3.636, 5.901], [-0.005, 1.453, 5.905], [3.778, 3.639, 5.908], [5.033, 1.459, 5.908], [-0.002, 5.815, 5.908], [-2.515, 5.811, 5.911], [2.516, 5.818, 5.909], [2.514, 1.453, 5.904], [6.292, 2.182, 6.411], [5.038, 4.361, 6.415], [1.259, 2.18, 6.416], [3.772, 2.183, 6.416], [-1.26, 6.54, 6.415], [0.0, -0.003, 6.418], [-0.004, 4.361, 6.411], [2.517, 4.366, 6.417], [1.26, 6.546, 6.421], [-1.257, 2.182, 7.958], [-2.518, 4.365, 7.962], [0.002, 4.363, 7.955], [1.254, 2.187, 7.965], [2.518, 4.362, 7.968], [-0.003, -0.001, 7.969], [5.042, 0.003, 7.976], [3.775, 2.185, 7.97], [-1.26, 6.541, 7.97], [-0.001, 2.912, 8.427], [5.042, 2.912, 8.43], [1.259, 5.085, 8.442], [-1.255, 5.085, 8.439], [2.515, 2.911, 8.444], [1.257, 0.73, 8.437], [6.299, 0.734, 8.446], [3.778, 0.73, 8.446], [3.78, 5.088, 8.45], [0.0, 2.91, 9.825], [5.056, 2.901, 9.843], [1.254, 5.087, 9.852], [-1.26, 5.087, 9.842], [6.3, 0.744, 9.861], [2.508, 2.915, 9.861], [1.266, 0.748, 9.854], [3.778, 5.084, 9.865], [3.778, 0.733, 9.869], [2.073, 6.058, 11.99], [-1.706, 6.062, 12.003], [3.955, 2.786, 12.002], [0.184, 2.785, 12.066], [0.181, 0.596, 12.296], [2.075, 3.881, 12.3], [-1.71, 3.877, 12.306], [3.964, 0.601, 12.4], [2.066, 1.7, 13.027], [5.851, 1.699, 13.029], [0.181, 4.962, 13.029], [3.959, 4.967, 13.026], [0.188, 0.606, 14.511], [2.075, 3.872, 14.513], [-1.7, 3.874, 14.515], [3.963, 0.605, 14.574], [3.966, 4.962, 15.314], [5.858, 1.693, 15.32], [0.19, 4.958, 15.32], [2.074, 1.693, 15.319], [0.189, 2.784, 16.006], [-1.703, 6.053, 16.008], [3.965, 2.788, 16.008], [2.081, 6.052, 16.008], [3.97, 4.965, 17.554], [5.857, 1.694, 17.558], [0.193, 4.965, 17.558], [2.082, 1.694, 17.557], [2.084, 6.051, 18.279], [3.972, 2.78, 18.28], [-1.692, 6.051, 18.28], [0.196, 2.78, 18.279], [-1.696, 3.874, 19.005], [0.193, 0.603, 19.003], [2.082, 3.874, 19.004], [3.97, 0.603, 19.008], [2.084, 6.056, 20.555], [3.976, 2.779, 20.556], [-1.685, 6.055, 20.556], [0.199, 2.783, 20.557], [3.978, 0.599, 21.245], [2.086, 3.869, 21.238], [0.201, 0.604, 21.237], [-1.682, 3.868, 21.24]]}, "structure_relaxed_in_r2scan": {"lattice_angstrom": [[7.553, 0.0, 0.0], [-3.777, 6.541, 0.0], [-2.055, -1.775, 40.365]], "species": ["H", "H", "H", "H", "H", "H", "H", "H", "Y", "Y", "Y", "Y", "H", "H", "H", "H", "F", "F", "F", "F", "F", "F", "F", "F", "F", "C", "C", "C", "C", "C", "C", "C", "C", "C", "C", "C", "C", "C", "C", "C", "C", "C", "C", "C", "C", "C", "C", "C", "C", "C", "C", "C", "C", "C", "C", "C", "C", "C", "C", "C", "C", "C", "C", "C", "C", "C", "C", "C", "C", "C", "C", "C", "C", "C", "C", "C", "C", "C", "C", "C", "C", "C", "C", "C", "C", "C", "C", "C", "C", "C", "C", "C", "C", "C", "C", "C", "C", "C", "C", "C", "C", "C", "C", "C", "C", "C", "C", "C", "C", "C", "C", "C", "C", "C", "C", "C", "C", "C", "C", "C", "C", "C", "C", "C", "C", "C", "C", "C", "C", "C", "C", "C", "C", "C", "C", "C", "C", "C", "C", "C", "C", "C", "C", "C", "C", "C", "C", "C", "C", "C", "C", "C", "C", "C", "C", "C", "C", "C", "C", "C", "C", "C", "C", "C", "C", "C", "C", "C", "C", "C", "C", "C", "C", "C", "C", "C", "C", "C", "C", "C", "C", "C", "C", "C", "C", "C", "C", "C", "C", "C", "C", "C", "C", "C", "C", "C", "C", "C", "C", "C", "C", "C", "C", "C", "C", "F", "F", "F", "F", "F", "F", "F", "F", "F", "H", "H", "H", "H", "Y", "Y", "Y", "Y", "H", "H", "H", "H", "H", "H", "H", "H", "Y", "Y", "Y", "Y", "H", "H", "H", "H", "H", "H", "H", "H", "Y", "Y", "Y", "Y", "H", "H", "H", "H", "H", "H", "H", "H", "Y", "Y", "Y", "Y"], "cartesian_positions_angstrom": [[2.267, 0.186, -17.668], [0.379, 3.457, -17.659], [4.155, 3.458, -17.656], [6.044, 0.186, -17.656], [2.279, 2.361, -16.088], [4.166, 5.63, -16.086], [6.055, 2.36, -16.084], [0.393, 5.63, -16.089], [2.285, 0.175, -15.511], [0.393, 3.447, -15.497], [4.17, 3.448, -15.493], [6.059, 0.179, -15.492], [2.28, 4.539, -14.638], [4.167, 1.265, -14.633], [-1.493, 4.542, -14.634], [0.392, 1.269, -14.634], [-1.246, 6.523, -11.892], [6.295, 2.161, -11.894], [0.014, 4.355, -11.893], [5.04, 0.008, -11.891], [3.778, 6.538, -11.885], [1.26, 2.188, -11.889], [5.044, 4.36, -11.891], [3.802, 2.172, -11.891], [2.518, 4.35, -11.886], [1.264, 2.178, -10.524], [-1.256, 2.172, -10.529], [0.009, 4.356, -10.527], [-1.254, 6.532, -10.526], [-3.769, 6.535, -10.521], [5.039, -0.003, -10.526], [3.787, 2.176, -10.526], [2.524, 4.354, -10.521], [5.039, 4.359, -10.526], [6.3, 0.72, -10.024], [3.778, 0.724, -10.026], [1.266, 0.724, -10.024], [0.001, 2.903, -10.027], [1.266, 5.086, -10.026], [-1.253, 5.08, -10.026], [3.778, 5.083, -10.02], [5.042, 2.908, -10.026], [2.527, 2.901, -10.024], [6.299, 0.721, -8.476], [0.006, 2.903, -8.477], [1.263, 0.723, -8.475], [3.782, 0.723, -8.476], [3.782, 5.085, -8.473], [1.264, 5.082, -8.477], [2.522, 2.904, -8.476], [-1.253, 5.084, -8.476], [5.04, 2.903, -8.477], [0.003, 1.45, -7.962], [2.521, 5.811, -7.96], [1.262, 3.631, -7.959], [0.006, 5.811, -7.963], [-2.512, 5.812, -7.96], [5.04, 1.451, -7.963], [3.781, 3.631, -7.962], [-1.254, 3.631, -7.965], [2.522, 1.451, -7.963], [0.002, 1.45, -6.422], [2.52, 5.812, -6.42], [1.262, 3.63, -6.419], [-2.512, 5.814, -6.421], [0.005, 5.815, -6.424], [3.782, 3.63, -6.422], [5.038, 1.452, -6.424], [-1.255, 3.631, -6.425], [2.522, 1.451, -6.424], [-3.774, 6.539, -5.908], [0.002, 4.362, -5.912], [-1.257, 2.18, -5.91], [2.521, 4.359, -5.909], [1.261, 2.176, -5.91], [-2.513, 4.36, -5.909], [1.262, 6.542, -5.908], [3.779, 2.178, -5.906], [-1.254, 6.541, -5.905], [0.003, -0.003, -4.366], [2.519, -0.001, -4.363], [1.262, 2.181, -4.367], [6.298, 2.179, -4.369], [3.78, 2.179, -4.365], [0.005, 4.357, -4.37], [5.038, 4.36, -4.367], [2.519, 4.359, -4.367], [1.263, 6.539, -4.366], [5.039, 2.907, -3.854], [3.777, 5.086, -3.853], [6.297, 0.727, -3.854], [0.001, 2.906, -3.854], [-1.254, 5.085, -3.854], [1.259, 0.728, -3.854], [2.52, 2.907, -3.853], [1.26, 5.087, -3.853], [3.78, 0.726, -3.854], [5.036, 2.907, -2.313], [3.777, 5.088, -2.313], [6.294, 0.727, -2.313], [0.0, 2.907, -2.313], [-1.259, 5.088, -2.313], [1.259, 0.727, -2.313], [2.518, 2.907, -2.313], [1.259, 5.088, -2.313], [3.777, 0.727, -2.313], [-1.259, 3.634, -1.799], [-2.518, 5.814, -1.799], [0.0, 1.454, -1.799], [1.259, 3.634, -1.799], [0.0, 5.814, -1.799], [2.518, 1.454, -1.799], [3.777, 3.634, -1.799], [2.518, 5.814, -1.799], [5.036, 1.454, -1.799], [-1.259, 3.634, -0.257], [-2.518, 5.814, -0.257], [0.0, 1.454, -0.257], [1.259, 3.634, -0.257], [0.0, 5.814, -0.257], [2.518, 1.454, -0.257], [3.777, 3.634, -0.257], [2.518, 5.814, -0.257], [5.036, 1.454, -0.257], [0.0, 4.361, 0.257], [-1.259, 6.541, 0.257], [1.259, 2.18, 0.257], [2.518, 4.361, 0.257], [1.259, 6.541, 0.257], [3.777, 2.18, 0.257], [5.036, 4.361, 0.257], [0.0, 0.0, 0.257], [-1.259, 2.18, 0.257], [0.0, 4.361, 1.799], [-1.259, 6.541, 1.799], [1.259, 2.18, 1.799], [2.518, 4.361, 1.799], [1.259, 6.541, 1.799], [3.777, 2.18, 1.799], [5.036, 4.361, 1.799], [0.0, 0.0, 1.799], [-1.259, 2.18, 1.799], [1.259, 5.088, 2.313], [3.777, 0.727, 2.313], [2.518, 2.907, 2.313], [3.777, 5.088, 2.313], [6.294, 0.727, 2.313], [5.036, 2.907, 2.313], [-1.259, 5.088, 2.313], [1.259, 0.727, 2.313], [0.0, 2.907, 2.313], [1.262, 5.087, 3.853], [3.775, 0.727, 3.849], [2.521, 2.91, 3.853], [3.776, 5.088, 3.857], [6.296, 0.727, 3.853], [5.036, 2.906, 3.853], [-1.259, 5.089, 3.854], [1.26, 0.723, 3.854], [-0.0, 2.907, 3.853], [-1.261, 3.636, 4.369], [5.034, 1.452, 4.367], [0.002, 1.451, 4.369], [2.519, 5.816, 4.368], [-2.52, 5.812, 4.37], [3.779, 3.637, 4.368], [1.26, 3.634, 4.367], [0.001, 5.814, 4.367], [2.517, 1.455, 4.367], [-1.261, 3.637, 5.903], [1.259, 3.637, 5.9], [-0.001, 1.453, 5.904], [3.775, 3.636, 5.905], [5.033, 1.453, 5.901], [-0.002, 5.816, 5.901], [-2.52, 5.814, 5.908], [2.517, 5.815, 5.906], [2.517, 1.456, 5.902], [6.29, 2.181, 6.414], [5.033, 4.361, 6.419], [1.258, 2.182, 6.416], [3.775, 2.182, 6.415], [-1.261, 6.544, 6.413], [-0.001, 0.0, 6.42], [-0.001, 4.364, 6.416], [2.516, 4.363, 6.417], [1.256, 6.542, 6.413], [-1.262, 2.182, 7.96], [-2.521, 4.365, 7.968], [-0.003, 4.363, 7.961], [1.254, 2.182, 7.963], [2.514, 4.364, 7.964], [-0.001, 0.002, 7.968], [5.032, 0.004, 7.966], [3.776, 2.184, 7.968], [-1.264, 6.542, 7.965], [-0.003, 2.91, 8.455], [5.036, 2.912, 8.461], [1.256, 5.09, 8.459], [-1.263, 5.088, 8.461], [2.513, 2.912, 8.457], [1.254, 0.729, 8.463], [6.294, 0.729, 8.459], [3.773, 0.73, 8.464], [3.774, 5.091, 8.47], [0.0, 2.914, 9.822], [5.036, 2.92, 9.833], [1.253, 5.09, 9.83], [-1.266, 5.079, 9.831], [6.3, 0.721, 9.83], [2.512, 2.905, 9.828], [1.251, 0.727, 9.837], [3.785, 5.098, 9.841], [3.772, 0.73, 9.839], [2.065, 6.063, 12.352], [-1.712, 6.065, 12.357], [3.952, 2.792, 12.356], [0.18, 2.79, 12.374], [0.176, 0.612, 13.182], [2.066, 3.884, 13.182], [-1.712, 3.883, 13.183], [3.952, 0.612, 13.18], [2.067, 1.701, 13.766], [5.843, 1.701, 13.764], [0.178, 4.972, 13.764], [3.956, 4.972, 13.765], [0.189, 0.605, 15.338], [2.077, 3.876, 15.338], [-1.699, 3.876, 15.338], [3.966, 0.605, 15.337], [3.965, 4.966, 16.037], [5.853, 1.696, 16.037], [0.189, 4.967, 16.037], [2.077, 1.696, 16.037], [0.183, 2.789, 16.773], [-1.705, 6.06, 16.773], [3.96, 2.789, 16.773], [2.072, 6.06, 16.774], [3.979, 4.958, 18.292], [5.868, 1.688, 18.292], [0.203, 4.958, 18.292], [2.091, 1.688, 18.291], [2.089, 6.05, 19.015], [3.977, 2.779, 19.014], [-1.688, 6.05, 19.014], [0.201, 2.779, 19.014], [-1.69, 3.871, 19.734], [0.198, 0.6, 19.735], [2.087, 3.871, 19.735], [3.975, 0.6, 19.736], [2.106, 6.04, 21.255], [3.994, 2.769, 21.254], [-1.67, 6.04, 21.254], [0.218, 2.769, 21.254], [3.989, 0.592, 21.999], [2.1, 3.862, 21.998], [0.213, 0.592, 21.997], [-1.675, 3.862, 21.996]]}}, {"contact_face": "(111)", "contact_strains_percent": [4.6, 4.6], "area_angstrom2": 38.4, "formula": "C126H30F14Y15", "electron_barrier_eV": 0.23, "hole_barrier_eV": 5.07, "interface_energy_J_per_m2": -4.86, "k_mesh": [6, 6, 1], "largest_force_eV_per_angstrom": 0.263, "relaxation_settled": true, "thickest_mixed_layer_angstrom": 0.0, "contact_atoms": 45, "contact_atoms_over_3.6_angstrom_from_the_semiconductors": 45, "structure_from_the_learned_potential": {"lattice_angstrom": [[-1.259, 6.541, 0.0], [-5.035, -4.361, 0.0], [0.413, 3.615, 36.426]], "species": ["H", "H", "H", "H", "H", "H", "Y", "Y", "Y", "H", "H", "H", "F", "F", "F", "F", "F", "F", "F", "C", "C", "C", "C", "C", "C", "C", "C", "C", "C", "C", "C", "C", "C", "C", "C", "C", "C", "C", "C", "C", "C", "C", "C", "C", "C", "C", "C", "C", "C", "C", "C", "C", "C", "C", "C", "C", "C", "C", "C", "C", "C", "C", "C", "C", "C", "C", "C", "C", "C", "C", "C", "C", "C", "C", "C", "C", "C", "C", "C", "C", "C", "C", "C", "C", "C", "C", "C", "C", "C", "C", "C", "C", "C", "C", "C", "C", "C", "C", "C", "C", "C", "C", "C", "C", "C", "C", "C", "C", "C", "C", "C", "C", "C", "C", "C", "C", "C", "C", "C", "C", "C", "C", "C", "C", "C", "C", "C", "C", "C", "C", "C", "C", "C", "C", "C", "C", "C", "C", "C", "C", "C", "C", "C", "C", "C", "F", "F", "F", "F", "F", "F", "F", "H", "H", "H", "Y", "Y", "Y", "H", "H", "H", "H", "H", "H", "Y", "Y", "Y", "H", "H", "H", "H", "H", "H", "Y", "Y", "Y", "H", "H", "H", "H", "H", "H", "Y", "Y", "Y"], "cartesian_positions_angstrom": [[-5.19, -0.718, -14.486], [-1.418, 0.012, -14.484], [-3.935, 2.915, -14.464], [-3.094, -1.447, -12.972], [-1.834, 2.198, -12.967], [-5.614, 1.465, -12.968], [-5.194, -0.701, -12.298], [-1.41, -0.011, -12.295], [-3.924, 2.925, -12.262], [-3.498, 0.741, -12.07], [-4.775, -2.889, -12.004], [-2.259, 4.37, -11.982], [-1.258, 0.74, -9.869], [-2.521, -1.438, -9.87], [-5.034, -1.447, -9.864], [-2.525, 2.908, -9.865], [-1.246, 5.113, -9.866], [-5.029, 2.912, -9.86], [-3.78, 0.736, -9.835], [-1.254, 5.096, -8.454], [-1.26, 0.733, -8.449], [-2.519, -1.446, -8.456], [-2.521, 2.914, -8.453], [-5.029, 2.913, -8.442], [-5.039, -1.445, -8.445], [-3.782, 0.733, -8.439], [-5.035, -2.901, -7.976], [-1.263, 3.642, -7.976], [-1.26, -0.723, -7.978], [-2.52, 1.46, -7.973], [-3.777, -0.72, -7.969], [-3.773, 3.644, -7.973], [-5.035, 1.461, -7.959], [-1.258, 3.639, -6.422], [-3.777, -0.722, -6.413], [-2.513, 1.46, -6.419], [-1.261, -0.721, -6.421], [-5.036, -2.907, -6.417], [-3.773, 3.638, -6.418], [-5.036, 1.459, -6.413], [-5.038, 0.006, -5.906], [-2.517, 0.007, -5.908], [-3.775, -2.178, -5.909], [-2.516, 4.367, -5.908], [-1.257, 2.187, -5.907], [-1.26, 6.542, -5.904], [-3.775, 2.183, -5.909], [-2.518, 0.004, -4.366], [-5.038, 0.004, -4.364], [-3.777, -2.176, -4.363], [-0.003, 0.002, -4.363], [-2.517, 4.366, -4.364], [-1.258, 2.183, -4.363], [-3.778, 2.184, -4.366], [-5.036, -1.447, -3.854], [-1.26, 5.09, -3.853], [-3.778, 0.729, -3.854], [-5.038, 2.909, -3.853], [-1.259, 0.73, -3.853], [-2.518, 2.911, -3.857], [-2.516, -1.449, -3.853], [-5.036, -1.454, -2.313], [-1.259, 5.088, -2.313], [-3.777, 0.727, -2.313], [-5.036, 2.907, -2.313], [-1.259, 0.727, -2.313], [-2.518, 2.907, -2.313], [-2.518, -1.454, -2.313], [-3.777, -0.727, -1.799], [-5.036, 1.454, -1.799], [-2.518, 1.454, -1.799], [-3.777, 3.634, -1.799], [-5.036, -2.907, -1.799], [-1.259, 3.634, -1.799], [-1.259, -0.727, -1.799], [-3.777, -0.727, -0.257], [-5.036, 1.454, -0.257], [-2.518, 1.454, -0.257], [-3.777, 3.634, -0.257], [-5.036, -2.907, -0.257], [-1.259, 3.634, -0.257], [-1.259, -0.727, -0.257], [-2.518, 0.0, 0.257], [-3.777, 2.18, 0.257], [-1.259, 2.18, 0.257], [-2.518, 4.361, 0.257], [-3.777, -2.18, 0.257], [-5.036, 0.0, 0.257], [-1.259, 6.541, 0.257], [-2.518, 0.0, 1.799], [-3.777, 2.18, 1.799], [-1.259, 2.18, 1.799], [-2.518, 4.361, 1.799], [-3.777, -2.18, 1.799], [-5.036, 0.0, 1.799], [-1.259, 6.541, 1.799], [-1.259, 0.727, 2.313], [-2.518, 2.907, 2.313], [-5.036, -1.454, 2.313], [-1.259, 5.088, 2.313], [-2.518, -1.454, 2.313], [-3.777, 0.727, 2.313], [-5.036, 2.907, 2.313], [-1.26, 0.72, 3.855], [-2.518, 2.905, 3.854], [-5.031, -1.46, 3.853], [-1.261, 5.085, 3.854], [-2.516, -1.46, 3.855], [-3.777, 0.723, 3.853], [-5.034, 2.904, 3.852], [-5.035, 1.45, 4.361], [-2.518, 1.45, 4.36], [-1.256, 3.629, 4.364], [-5.036, -2.915, 4.362], [-3.775, -0.73, 4.36], [-1.26, -0.732, 4.366], [-3.778, 3.63, 4.365], [-5.037, 1.451, 5.903], [-1.262, -0.736, 5.908], [-3.779, -0.732, 5.902], [-2.522, 1.448, 5.903], [-5.036, -2.915, 5.907], [-3.779, 3.629, 5.908], [-1.258, 3.629, 5.911], [-2.52, -0.006, 6.413], [-1.261, 2.172, 6.42], [-0.002, -0.009, 6.417], [-3.779, 2.177, 6.414], [-5.035, -0.002, 6.419], [-3.779, -2.185, 6.416], [-2.519, 4.353, 6.422], [-2.518, -0.005, 7.96], [-1.259, 2.172, 7.977], [-5.035, -0.005, 7.975], [-3.778, 2.172, 7.967], [-3.78, -2.185, 7.97], [0.0, -0.007, 7.973], [-2.519, 4.354, 7.977], [-3.773, 0.722, 8.446], [-5.035, -1.46, 8.446], [-2.523, -1.456, 8.442], [-1.26, 5.083, 8.452], [-1.26, 0.715, 8.45], [-2.52, 2.898, 8.445], [-5.034, 2.903, 8.455], [-3.764, 0.717, 9.846], [-2.531, -1.448, 9.848], [-1.26, 0.695, 9.853], [-5.038, -1.46, 9.861], [-1.259, 5.073, 9.872], [-5.027, 2.903, 9.871], [-2.511, 2.894, 9.861], [-0.592, 1.444, 12.012], [-3.115, 4.333, 12.016], [-4.396, 0.711, 12.042], [-3.952, -1.479, 12.272], [-1.443, 5.812, 12.308], [-2.701, 2.144, 12.308], [-1.024, 3.614, 12.977], [-2.284, -0.019, 12.978], [-4.795, 2.893, 12.989], [-3.953, -1.469, 14.477], [-1.432, 5.797, 14.499], [-2.695, 2.165, 14.498], [-2.273, -0.017, 15.274], [-4.79, 2.893, 15.277], [-1.011, 3.616, 15.268], [-4.371, 0.712, 15.948], [-0.593, 1.44, 15.949], [-3.111, 4.347, 15.947], [-2.269, -0.011, 17.507], [-4.786, 2.895, 17.509], [-1.011, 3.623, 17.506], [-4.364, 0.712, 18.218], [-0.588, 1.439, 18.218], [-3.105, 4.347, 18.217], [-1.429, 5.802, 18.931], [-2.689, 2.17, 18.929], [-3.948, -1.465, 18.93], [-4.362, 0.716, 20.493], [-0.586, 1.442, 20.49], [-3.102, 4.35, 20.491], [-1.425, 5.804, 21.165], [-2.679, 2.166, 21.16], [-3.94, -1.467, 21.161]]}, "structure_relaxed_in_r2scan": {"lattice_angstrom": [[-1.259, 6.541, 0.0], [-5.035, -4.361, 0.0], [0.367, 3.61, 38.207]], "species": ["H", "H", "H", "H", "H", "H", "Y", "Y", "Y", "H", "H", "H", "F", "F", "F", "F", "F", "F", "F", "C", "C", "C", "C", "C", "C", "C", "C", "C", "C", "C", "C", "C", "C", "C", "C", "C", "C", "C", "C", "C", "C", "C", "C", "C", "C", "C", "C", "C", "C", "C", "C", "C", "C", "C", "C", "C", "C", "C", "C", "C", "C", "C", "C", "C", "C", "C", "C", "C", "C", "C", "C", "C", "C", "C", "C", "C", "C", "C", "C", "C", "C", "C", "C", "C", "C", "C", "C", "C", "C", "C", "C", "C", "C", "C", "C", "C", "C", "C", "C", "C", "C", "C", "C", "C", "C", "C", "C", "C", "C", "C", "C", "C", "C", "C", "C", "C", "C", "C", "C", "C", "C", "C", "C", "C", "C", "C", "C", "C", "C", "C", "C", "C", "C", "C", "C", "C", "C", "C", "C", "C", "C", "C", "C", "C", "C", "F", "F", "F", "F", "F", "F", "F", "H", "H", "H", "Y", "Y", "Y", "H", "H", "H", "H", "H", "H", "Y", "Y", "Y", "H", "H", "H", "H", "H", "H", "Y", "Y", "Y", "H", "H", "H", "H", "H", "H", "Y", "Y", "Y"], "cartesian_positions_angstrom": [[-5.222, -0.702, -15.577], [-1.447, 0.024, -15.578], [-3.964, 2.931, -15.58], [-3.132, -1.428, -13.986], [-1.872, 2.207, -13.986], [-5.651, 1.48, -13.986], [-5.241, -0.696, -13.416], [-1.466, 0.03, -13.418], [-3.983, 2.936, -13.423], [-3.557, 0.756, -12.592], [-4.817, -2.878, -12.586], [-2.299, 4.389, -12.586], [-1.253, 0.722, -9.833], [-2.519, -1.466, -9.839], [-5.017, -1.466, -9.843], [-2.511, 2.905, -9.835], [-1.257, 5.084, -9.834], [-5.039, 2.907, -9.84], [-3.776, 0.72, -9.83], [-1.258, 5.087, -8.467], [-1.262, 0.724, -8.472], [-2.519, -1.461, -8.473], [-2.508, 2.908, -8.469], [-5.035, 2.906, -8.471], [-5.03, -1.455, -8.476], [-3.776, 0.728, -8.466], [-5.036, -2.909, -7.975], [-1.251, 3.632, -7.971], [-1.261, -0.731, -7.97], [-2.517, 1.455, -7.966], [-3.772, -0.727, -7.97], [-3.773, 3.629, -7.973], [-5.038, 1.455, -7.965], [-1.255, 3.631, -6.425], [-3.772, -0.728, -6.424], [-2.512, 1.453, -6.42], [-1.255, -0.731, -6.423], [-5.032, -2.909, -6.429], [-3.773, 3.632, -6.426], [-5.034, 1.452, -6.42], [-5.032, -0.004, -5.91], [-2.512, -0.002, -5.909], [-3.775, -2.183, -5.912], [-2.513, 4.357, -5.911], [-1.253, 2.177, -5.91], [-1.258, 6.542, -5.909], [-3.774, 2.178, -5.91], [-2.514, -0.003, -4.366], [-5.036, -0.002, -4.368], [-3.773, -2.182, -4.368], [0.002, -0.0, -4.368], [-2.515, 4.362, -4.368], [-1.254, 2.179, -4.369], [-3.774, 2.179, -4.367], [-5.032, -1.456, -3.855], [-1.256, 5.089, -3.854], [-3.775, 0.723, -3.856], [-5.034, 2.907, -3.853], [-1.256, 0.725, -3.853], [-2.513, 2.907, -3.855], [-2.515, -1.456, -3.854], [-5.036, -1.454, -2.313], [-1.259, 5.088, -2.313], [-3.777, 0.727, -2.313], [-5.036, 2.907, -2.313], [-1.259, 0.727, -2.313], [-2.518, 2.907, -2.313], [-2.518, -1.454, -2.313], [-3.777, -0.727, -1.799], [-5.036, 1.454, -1.799], [-2.518, 1.454, -1.799], [-3.777, 3.634, -1.799], [-5.036, -2.907, -1.799], [-1.259, 3.634, -1.799], [-1.259, -0.727, -1.799], [-3.777, -0.727, -0.257], [-5.036, 1.454, -0.257], [-2.518, 1.454, -0.257], [-3.777, 3.634, -0.257], [-5.036, -2.907, -0.257], [-1.259, 3.634, -0.257], [-1.259, -0.727, -0.257], [-2.518, 0.0, 0.257], [-3.777, 2.18, 0.257], [-1.259, 2.18, 0.257], [-2.518, 4.361, 0.257], [-3.777, -2.18, 0.257], [-5.036, 0.0, 0.257], [-1.259, 6.541, 0.257], [-2.518, 0.0, 1.799], [-3.777, 2.18, 1.799], [-1.259, 2.18, 1.799], [-2.518, 4.361, 1.799], [-3.777, -2.18, 1.799], [-5.036, 0.0, 1.799], [-1.259, 6.541, 1.799], [-1.259, 0.727, 2.313], [-2.518, 2.907, 2.313], [-5.036, -1.454, 2.313], [-1.259, 5.088, 2.313], [-2.518, -1.454, 2.313], [-3.777, 0.727, 2.313], [-5.036, 2.907, 2.313], [-1.26, 0.728, 3.854], [-2.517, 2.908, 3.854], [-5.036, -1.453, 3.851], [-1.26, 5.091, 3.853], [-2.52, -1.455, 3.855], [-3.776, 0.727, 3.854], [-5.038, 2.908, 3.854], [-5.036, 1.453, 4.366], [-2.518, 1.456, 4.368], [-1.26, 3.637, 4.366], [-5.038, -2.906, 4.366], [-3.778, -0.727, 4.366], [-1.261, -0.726, 4.366], [-3.777, 3.633, 4.369], [-5.038, 1.456, 5.906], [-1.261, -0.727, 5.906], [-3.777, -0.726, 5.906], [-2.52, 1.452, 5.907], [-5.036, -2.906, 5.906], [-3.779, 3.636, 5.909], [-1.26, 3.634, 5.906], [-2.518, 0.0, 6.419], [-1.263, 2.181, 6.42], [-0.003, 0.0, 6.417], [-3.78, 2.182, 6.415], [-5.039, 0.001, 6.421], [-3.778, -2.179, 6.421], [-2.52, 4.361, 6.422], [-2.521, -0.001, 7.962], [-1.262, 2.183, 7.969], [-5.038, 0.003, 7.97], [-3.779, 2.178, 7.961], [-3.78, -2.182, 7.966], [-0.005, -0.002, 7.963], [-2.525, 4.361, 7.974], [-3.776, 0.727, 8.461], [-5.038, -1.455, 8.466], [-2.526, -1.45, 8.466], [-1.263, 5.088, 8.47], [-1.263, 0.726, 8.46], [-2.524, 2.903, 8.468], [-5.038, 2.903, 8.461], [-3.774, 0.725, 9.827], [-2.527, -1.444, 9.833], [-1.266, 0.727, 9.826], [-5.032, -1.455, 9.833], [-1.252, 5.086, 9.836], [-5.038, 2.905, 9.827], [-2.525, 2.906, 9.835], [-0.579, 1.428, 12.371], [-3.096, 4.331, 12.371], [-4.363, 0.699, 12.381], [-3.933, -1.484, 13.168], [-1.415, 5.785, 13.168], [-2.672, 2.152, 13.17], [-1.006, 3.608, 13.73], [-2.266, -0.026, 13.727], [-4.783, 2.881, 13.728], [-3.954, -1.476, 15.321], [-1.436, 5.792, 15.322], [-2.694, 2.158, 15.323], [-2.28, -0.021, 16.004], [-4.798, 2.886, 16.004], [-1.021, 3.613, 16.005], [-4.366, 0.702, 16.732], [-0.589, 1.428, 16.732], [-3.107, 4.336, 16.733], [-2.306, -0.011, 18.259], [-4.824, 2.896, 18.259], [-1.047, 3.623, 18.26], [-4.405, 0.716, 18.968], [-0.628, 1.443, 18.968], [-3.146, 4.35, 18.968], [-1.468, 5.804, 19.675], [-2.726, 2.17, 19.674], [-3.986, -1.464, 19.674], [-4.444, 0.73, 21.201], [-0.666, 1.457, 21.201], [-3.184, 4.363, 21.202], [-1.493, 5.813, 21.938], [-2.752, 2.178, 21.938], [-4.011, -1.455, 21.938]]}}, {"contact_face": "(111)", "contact_strains_percent": [4.6, 4.6], "area_angstrom2": 38.4, "formula": "C126H30F14Y15", "electron_barrier_eV": 0.23, "hole_barrier_eV": 5.07, "interface_energy_J_per_m2": -4.87, "k_mesh": [6, 6, 1], "largest_force_eV_per_angstrom": 0.205, "relaxation_settled": false, "thickest_mixed_layer_angstrom": 0.0, "contact_atoms": 45, "contact_atoms_over_3.6_angstrom_from_the_semiconductors": 45, "structure_from_the_learned_potential": {"lattice_angstrom": [[-1.259, 6.541, 0.0], [-5.035, -4.361, 0.0], [-0.464, -1.788, 36.415]], "species": ["H", "H", "H", "H", "H", "H", "Y", "Y", "Y", "H", "H", "H", "F", "F", "F", "F", "F", "F", "F", "C", "C", "C", "C", "C", "C", "C", "C", "C", "C", "C", "C", "C", "C", "C", "C", "C", "C", "C", "C", "C", "C", "C", "C", "C", "C", "C", "C", "C", "C", "C", "C", "C", "C", "C", "C", "C", "C", "C", "C", "C", "C", "C", "C", "C", "C", "C", "C", "C", "C", "C", "C", "C", "C", "C", "C", "C", "C", "C", "C", "C", "C", "C", "C", "C", "C", "C", "C", "C", "C", "C", "C", "C", "C", "C", "C", "C", "C", "C", "C", "C", "C", "C", "C", "C", "C", "C", "C", "C", "C", "C", "C", "C", "C", "C", "C", "C", "C", "C", "C", "C", "C", "C", "C", "C", "C", "C", "C", "C", "C", "C", "C", "C", "C", "C", "C", "C", "C", "C", "C", "C", "C", "C", "C", "C", "C", "F", "F", "F", "F", "F", "F", "F", "H", "H", "H", "Y", "Y", "Y", "H", "H", "H", "H", "H", "H", "Y", "Y", "Y", "H", "H", "H", "H", "H", "H", "Y", "Y", "Y", "H", "H", "H", "H", "H", "H", "Y", "Y", "Y"], "cartesian_positions_angstrom": [[-3.036, -0.898, -14.484], [-1.779, 2.734, -14.479], [-5.555, 2.009, -14.462], [-1.364, 0.549, -12.971], [-3.882, 3.466, -12.962], [-5.142, -0.17, -12.965], [-3.053, -0.892, -12.297], [-1.766, 2.724, -12.288], [-5.569, 1.998, -12.262], [-3.453, 1.298, -12.041], [-2.217, 4.915, -12.016], [-4.717, -2.367, -12.013], [-1.262, 0.734, -9.871], [-2.524, -1.455, -9.863], [-5.016, 2.909, -9.864], [-2.527, 2.91, -9.868], [-1.239, 5.092, -9.849], [-5.037, -1.437, -9.853], [-3.775, 0.724, -9.844], [-1.257, 0.732, -8.456], [-5.032, 2.908, -8.448], [-2.522, -1.446, -8.443], [-1.257, 5.093, -8.442], [-5.036, -1.447, -8.447], [-3.778, 0.729, -8.444], [-2.517, 2.911, -8.448], [-5.033, -2.903, -7.973], [-1.259, -0.72, -7.973], [-3.775, 3.64, -7.973], [-2.518, 1.458, -7.975], [-5.035, 1.457, -7.964], [-1.259, 3.637, -7.967], [-3.78, -0.72, -7.961], [-5.034, -2.905, -6.42], [-2.517, 1.457, -6.42], [-1.259, -0.722, -6.42], [-1.257, 3.638, -6.416], [-5.033, 1.456, -6.415], [-3.774, -0.724, -6.415], [-3.774, 3.635, -6.416], [-1.258, 2.183, -5.909], [-3.775, 2.183, -5.905], [0.002, 0.003, -5.908], [-2.516, 4.365, -5.909], [-5.032, 0.003, -5.904], [-2.514, 0.005, -5.906], [-3.773, -2.177, -5.907], [-1.256, 2.184, -4.362], [-6.294, 2.181, -4.363], [-5.036, 0.005, -4.363], [-2.52, 0.0, -4.363], [-3.774, 2.181, -4.361], [-2.516, 4.367, -4.362], [-3.775, -2.178, -4.362], [-5.03, -1.448, -3.849], [-1.257, 5.09, -3.848], [-3.777, 0.728, -3.85], [-5.034, 2.909, -3.853], [-1.26, 0.726, -3.85], [-2.517, 2.913, -3.851], [-2.516, -1.451, -3.85], [-5.036, -1.454, -2.313], [-1.259, 5.088, -2.313], [-3.777, 0.727, -2.313], [-5.036, 2.907, -2.313], [-1.259, 0.727, -2.313], [-2.518, 2.907, -2.313], [-2.518, -1.454, -2.313], [-3.777, -0.727, -1.799], [-5.036, 1.454, -1.799], [-2.518, 1.454, -1.799], [-3.777, 3.634, -1.799], [-5.036, -2.907, -1.799], [-1.259, 3.634, -1.799], [-1.259, -0.727, -1.799], [-3.777, -0.727, -0.257], [-5.036, 1.454, -0.257], [-2.518, 1.454, -0.257], [-3.777, 3.634, -0.257], [-5.036, -2.907, -0.257], [-1.259, 3.634, -0.257], [-1.259, -0.727, -0.257], [-2.518, 0.0, 0.257], [-3.777, 2.18, 0.257], [-1.259, 2.18, 0.257], [-2.518, 4.361, 0.257], [-3.777, -2.18, 0.257], [-5.036, 0.0, 0.257], [-1.259, 6.541, 0.257], [-2.518, 0.0, 1.799], [-3.777, 2.18, 1.799], [-1.259, 2.18, 1.799], [-2.518, 4.361, 1.799], [-3.777, -2.18, 1.799], [-5.036, 0.0, 1.799], [-1.259, 6.541, 1.799], [-1.259, 0.727, 2.313], [-2.518, 2.907, 2.313], [-5.036, -1.454, 2.313], [-1.259, 5.088, 2.313], [-2.518, -1.454, 2.313], [-3.777, 0.727, 2.313], [-5.036, 2.907, 2.313], [-1.259, 0.726, 3.851], [-2.519, 2.905, 3.851], [-5.038, -1.458, 3.85], [-1.258, 5.085, 3.851], [-2.523, -1.455, 3.85], [-3.78, 0.726, 3.85], [-5.039, 2.905, 3.851], [-5.036, -2.909, 4.359], [-5.037, 1.453, 4.36], [-1.259, 3.632, 4.359], [-3.78, 3.632, 4.357], [-1.261, -0.73, 4.357], [-3.782, -0.728, 4.359], [-2.52, 1.45, 4.361], [-5.038, 1.45, 5.904], [-5.039, -2.91, 5.903], [-1.261, 3.634, 5.903], [-3.778, 3.632, 5.901], [-2.521, 1.452, 5.904], [-3.78, -0.73, 5.904], [-1.26, -0.727, 5.903], [-3.781, 2.178, 6.411], [-2.52, 4.36, 6.412], [-1.26, 2.178, 6.41], [-5.038, -0.003, 6.415], [-6.295, 2.178, 6.415], [-3.778, -2.184, 6.41], [-2.521, -0.002, 6.413], [-2.519, 4.356, 7.963], [-3.781, 2.181, 7.96], [-1.263, 2.179, 7.959], [-5.035, -0.001, 7.97], [-2.519, 0.003, 7.966], [-3.778, -2.182, 7.965], [-0.003, -0.005, 7.968], [-2.519, 2.903, 8.436], [-5.04, -1.457, 8.438], [-3.778, 0.73, 8.442], [-5.039, 2.907, 8.442], [-2.517, -1.453, 8.436], [-1.259, 0.727, 8.444], [-1.262, 5.083, 8.447], [-2.512, 2.896, 9.83], [-3.777, 0.734, 9.853], [-5.04, -1.46, 9.853], [-1.257, 0.729, 9.851], [-5.038, 2.905, 9.854], [-2.515, -1.454, 9.856], [-1.257, 5.086, 9.86], [-0.121, 0.233, 11.979], [-3.904, -0.496, 12.003], [-2.65, 3.154, 12.065], [-4.332, 1.689, 12.268], [-1.789, -1.209, 12.296], [-0.555, 2.4, 12.31], [-2.228, 0.962, 12.972], [-3.49, -2.672, 12.972], [-0.963, 4.6, 12.978], [-4.326, 1.684, 14.474], [-1.813, -1.227, 14.489], [-0.553, 2.413, 14.498], [-0.973, 4.591, 15.268], [-3.492, -2.685, 15.263], [-2.232, 0.954, 15.266], [-2.653, 3.135, 15.941], [-0.134, 0.227, 15.943], [-3.91, -0.499, 15.939], [-0.979, 4.588, 17.503], [-3.497, -2.68, 17.501], [-2.238, 0.954, 17.502], [-2.659, 3.13, 18.211], [-0.14, 0.223, 18.211], [-3.917, -0.503, 18.21], [-4.337, 1.679, 18.924], [-1.82, -1.228, 18.919], [-0.56, 2.406, 18.921], [-2.662, 3.13, 20.486], [-0.144, 0.222, 20.485], [-3.92, -0.502, 20.485], [-4.344, 1.672, 21.16], [-1.822, -1.234, 21.15], [-0.565, 2.401, 21.152]]}, "structure_relaxed_in_r2scan": {"lattice_angstrom": [[-1.259, 6.541, 0.0], [-5.035, -4.361, 0.0], [-0.342, -1.721, 38.32]], "species": ["H", "H", "H", "H", "H", "H", "Y", "Y", "Y", "H", "H", "H", "F", "F", "F", "F", "F", "F", "F", "C", "C", "C", "C", "C", "C", "C", "C", "C", "C", "C", "C", "C", "C", "C", "C", "C", "C", "C", "C", "C", "C", "C", "C", "C", "C", "C", "C", "C", "C", "C", "C", "C", "C", "C", "C", "C", "C", "C", "C", "C", "C", "C", "C", "C", "C", "C", "C", "C", "C", "C", "C", "C", "C", "C", "C", "C", "C", "C", "C", "C", "C", "C", "C", "C", "C", "C", "C", "C", "C", "C", "C", "C", "C", "C", "C", "C", "C", "C", "C", "C", "C", "C", "C", "C", "C", "C", "C", "C", "C", "C", "C", "C", "C", "C", "C", "C", "C", "C", "C", "C", "C", "C", "C", "C", "C", "C", "C", "C", "C", "C", "C", "C", "C", "C", "C", "C", "C", "C", "C", "C", "C", "C", "C", "C", "C", "F", "F", "F", "F", "F", "F", "F", "H", "H", "H", "Y", "Y", "Y", "H", "H", "H", "H", "H", "H", "Y", "Y", "Y", "H", "H", "H", "H", "H", "H", "Y", "Y", "Y", "H", "H", "H", "H", "H", "H", "Y", "Y", "Y"], "cartesian_positions_angstrom": [[-3.116, -0.97, -15.63], [-1.857, 2.664, -15.628], [-5.634, 1.937, -15.632], [-1.431, 0.48, -14.039], [-3.948, 3.387, -14.038], [-5.207, -0.247, -14.038], [-3.098, -0.978, -13.468], [-1.838, 2.656, -13.465], [-5.616, 1.929, -13.471], [-3.523, 1.206, -12.635], [-2.264, 4.839, -12.627], [-4.782, -2.432, -12.629], [-1.255, 0.722, -9.834], [-2.51, -1.456, -9.834], [-5.038, 2.903, -9.834], [-2.513, 2.904, -9.835], [-1.248, 5.087, -9.835], [-5.025, -1.452, -9.84], [-3.78, 0.715, -9.829], [-1.255, 0.724, -8.468], [-5.033, 2.906, -8.468], [-2.514, -1.459, -8.47], [-1.255, 5.085, -8.47], [-5.032, -1.454, -8.475], [-3.774, 0.723, -8.466], [-2.515, 2.907, -8.468], [-5.034, -2.907, -7.97], [-1.257, -0.731, -7.968], [-3.776, 3.632, -7.966], [-2.513, 1.452, -7.97], [-5.032, 1.452, -7.969], [-1.254, 3.632, -7.968], [-3.772, -0.732, -7.969], [-5.032, -2.907, -6.422], [-2.516, 1.451, -6.421], [-1.254, -0.729, -6.419], [-1.258, 3.633, -6.421], [-5.034, 1.453, -6.422], [-3.773, -0.727, -6.422], [-3.775, 3.631, -6.42], [-1.256, 2.179, -5.908], [-3.774, 2.178, -5.907], [0.003, 0.001, -5.908], [-2.517, 4.359, -5.908], [-5.033, -0.001, -5.906], [-2.514, -0.002, -5.908], [-3.774, -2.18, -5.909], [-1.258, 2.181, -4.367], [-6.292, 2.182, -4.367], [-5.035, 0.001, -4.365], [-2.514, -0.001, -4.366], [-3.775, 2.179, -4.366], [-2.516, 4.36, -4.367], [-3.777, -2.18, -4.368], [-5.034, -1.453, -3.854], [-1.258, 5.089, -3.854], [-3.774, 0.725, -3.854], [-5.033, 2.908, -3.853], [-1.256, 0.728, -3.855], [-2.517, 2.907, -3.853], [-2.517, -1.455, -3.854], [-5.036, -1.454, -2.313], [-1.259, 5.088, -2.313], [-3.777, 0.727, -2.313], [-5.036, 2.907, -2.313], [-1.259, 0.727, -2.313], [-2.518, 2.907, -2.313], [-2.518, -1.454, -2.313], [-3.777, -0.727, -1.799], [-5.036, 1.454, -1.799], [-2.518, 1.454, -1.799], [-3.777, 3.634, -1.799], [-5.036, -2.907, -1.799], [-1.259, 3.634, -1.799], [-1.259, -0.727, -1.799], [-3.777, -0.727, -0.257], [-5.036, 1.454, -0.257], [-2.518, 1.454, -0.257], [-3.777, 3.634, -0.257], [-5.036, -2.907, -0.257], [-1.259, 3.634, -0.257], [-1.259, -0.727, -0.257], [-2.518, 0.0, 0.257], [-3.777, 2.18, 0.257], [-1.259, 2.18, 0.257], [-2.518, 4.361, 0.257], [-3.777, -2.18, 0.257], [-5.036, 0.0, 0.257], [-1.259, 6.541, 0.257], [-2.518, 0.0, 1.799], [-3.777, 2.18, 1.799], [-1.259, 2.18, 1.799], [-2.518, 4.361, 1.799], [-3.777, -2.18, 1.799], [-5.036, 0.0, 1.799], [-1.259, 6.541, 1.799], [-1.259, 0.727, 2.313], [-2.518, 2.907, 2.313], [-5.036, -1.454, 2.313], [-1.259, 5.088, 2.313], [-2.518, -1.454, 2.313], [-3.777, 0.727, 2.313], [-5.036, 2.907, 2.313], [-1.262, 0.727, 3.854], [-2.519, 2.91, 3.853], [-5.036, -1.453, 3.852], [-1.26, 5.088, 3.854], [-2.519, -1.454, 3.853], [-3.776, 0.728, 3.853], [-5.038, 2.908, 3.854], [-5.039, -2.907, 4.369], [-5.036, 1.454, 4.367], [-1.259, 3.636, 4.368], [-3.78, 3.634, 4.368], [-1.26, -0.726, 4.368], [-3.777, -0.725, 4.369], [-2.519, 1.456, 4.368], [-5.038, 1.455, 5.908], [-5.039, -2.907, 5.909], [-1.262, 3.637, 5.908], [-3.78, 3.634, 5.907], [-2.519, 1.456, 5.908], [-3.778, -0.725, 5.908], [-1.26, -0.725, 5.909], [-3.778, 2.181, 6.42], [-2.523, 4.362, 6.417], [-1.26, 2.184, 6.42], [-5.037, 0.001, 6.421], [-6.296, 2.181, 6.422], [-3.781, -2.179, 6.422], [-2.519, 0.002, 6.421], [-2.52, 4.362, 7.964], [-3.781, 2.183, 7.967], [-1.261, 2.182, 7.966], [-5.039, 0.002, 7.969], [-2.519, 0.004, 7.968], [-3.776, -2.178, 7.97], [-0.003, 0.003, 7.971], [-2.52, 2.908, 8.464], [-5.037, -1.452, 8.469], [-3.779, 0.73, 8.467], [-5.038, 2.91, 8.469], [-2.518, -1.45, 8.469], [-1.262, 0.731, 8.47], [-1.263, 5.089, 8.468], [-2.524, 2.901, 9.828], [-3.784, 0.733, 9.834], [-5.036, -1.452, 9.838], [-1.26, 0.733, 9.836], [-5.045, 2.906, 9.835], [-2.524, -1.447, 9.838], [-1.26, 5.102, 9.834], [-0.177, 0.242, 12.411], [-3.955, -0.485, 12.412], [-2.698, 3.154, 12.423], [-4.381, 1.699, 13.22], [-1.864, -1.209, 13.22], [-0.603, 2.426, 13.222], [-2.271, 0.968, 13.784], [-3.53, -2.666, 13.786], [-1.012, 4.602, 13.784], [-4.36, 1.691, 15.376], [-1.843, -1.216, 15.376], [-0.584, 2.418, 15.377], [-0.998, 4.597, 16.061], [-3.516, -2.671, 16.061], [-2.257, 0.962, 16.061], [-2.689, 3.148, 16.792], [-0.172, 0.24, 16.792], [-3.948, -0.486, 16.792], [-0.972, 4.588, 18.319], [-3.49, -2.681, 18.319], [-2.231, 0.954, 18.319], [-2.65, 3.134, 19.029], [-0.132, 0.226, 19.029], [-3.908, -0.5, 19.029], [-4.328, 1.68, 19.737], [-1.81, -1.227, 19.738], [-0.551, 2.407, 19.737], [-2.611, 3.12, 21.265], [-0.093, 0.212, 21.264], [-3.87, -0.514, 21.264], [-4.302, 1.671, 22.0], [-1.786, -1.236, 22.0], [-0.526, 2.397, 22.0]]}}], "notes_on_the_results": {"notes": ["the relaxation of cell 3 stopped before it had settled, so those values aren't a fully relaxed interface's", "at electron barriers under 0.36 eV the Fermi level is inside r²SCAN's own conduction band, whose electrons may hold the barrier up"]}, "run_times": ["structure search with the learned potential PET-MAD, 3 runs (185 to 258 atoms): 1,818 to 3,427 s each on 16 vCPUs (AMD EPYC).", "r²SCAN relaxation in our DFT code, 3 runs (185 to 258 atoms): 426 to 1,107 s each on 16 vCPUs (AMD EPYC, Intel Xeon).", "r²SCAN single point in our DFT code, 3 runs (185 to 258 atoms): 633 to 1,167 s each on 16 vCPUs (AMD EPYC, Intel Xeon)."]}